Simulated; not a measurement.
{"formula": "Ho2InGe2", "space_group": "P4/mbm", "property": "orbital make-up of the electronic states", "method": {"name": "r²SCAN, with Löwdin's projections of the states", "program": "our DFT code", "known_error": "In our tests on 61 crystals, our DFT code and VASP agreed within 0.05 eV on a centre and 1 point on a share nine times in ten, but another choice of orbitals often changes a share by 10 to 60% of itself, and typically moves a centre by 0.1 eV, or by 0.3 for an early metal's d and 0.7 for a metal's p."}, "notes": ["Our DFT code projects the states on free atoms' orbitals, made orthogonal by Löwdin's method, and our own script averages over energy, so counts and shares are approximate.", "A shell's centre is the mean energy of the middle 80% of its filled states, over all its element's atoms, and its marks are the means around their 10% and 90% points. Its count includes its share of the bonds, so a formally empty shell has one too.", "Energies are from the Fermi level, and states are counted down to −17 eV. A shell may have gaps between its marks, so its centre is a mean and needn't be a level. Weight in a distant band can pull a mark far out, and the centre too.", "Densities of states are of both spins, and are converged to about 5%, except beside narrow peaks and in dips. Those at the Fermi level are averaged over about 0.1 eV, so beside a steep edge they take in its tail.", "The rest of the states lies in shells that aren't named, such as most elements' outer s, or in no orbital, as between the atoms. Most metals' empty p shells aren't projected on, so their neighbours' counts and shares take in part of that weight.", "The d shell of Ho is wide enough to take in part of the neighbours' states, so its weight in the filled states and at the Fermi level can be too high.", "These states are calculated without spin–orbit coupling, which would split In 5p.", "The remaining notes are on the crystal's structure and ground state.", "Ho is calculated as trivalent, with its 4f electrons held in the core, so their moment and levels are left out. Its PAW file is pslibrary's, regenerated with an added f projector that was set by agreement with VASP."], "structure": {"cell": {"a": 7.328, "c": 4.153}, "sites": [["Ho", "4g", 0.1786, 0.6786, 0], ["In", "2b", 0, 0, 0.5], ["Ge", "4h", 0.3788, 0.8788, 0.5]], "relaxed_in": "r²SCAN", "starting_structure": "a measured one from the Crystallography Open Database"}, "values": {"filled_shells": {"Ho 5d": {"electrons_per_atom": 2.2, "centre_eV": -2.73, "lower_mark_eV": -7.9, "upper_mark_eV": -0.5}, "In 5s": {"electrons_per_atom": 1.1, "centre_eV": -5.82, "lower_mark_eV": -9.3, "upper_mark_eV": -0.8}, "In 5p": {"electrons_per_atom": 2.0, "centre_eV": -3.52, "lower_mark_eV": -9.1, "upper_mark_eV": -1.1}, "Ge 4s": {"electrons_per_atom": 1.3, "centre_eV": -9.05, "lower_mark_eV": -10.9, "upper_mark_eV": -4.2}, "Ge 4p": {"electrons_per_atom": 2.9, "centre_eV": -3.21, "lower_mark_eV": -6.8, "upper_mark_eV": -1.2}}, "states_at_the_fermi_level_per_eV_per_atom": 0.44, "mean_states_per_eV_per_atom_in_ranges_from_the_fermi_level": {"−1.5 to 0 eV": 0.37, "−0.3 to 0 eV": 0.46, "0 to 0.3 eV": 0.37, "0 to 1.5 eV": 0.55}, "shares_at_the_fermi_level_percent": {"Ho 5d": 48, "Ge 4p": 19, "In 5s": 11, "In 5p": 10, "Ge 4s": 6, "the rest": 5}, "states_at_the_fermi_level_per_eV_per_atom_of_its_element": {"Ho 5d": 0.52, "In 5s": 0.25, "In 5p": 0.22, "Ge 4s": 0.069, "Ge 4p": 0.21}}, "ground_state": {"method": "r²SCAN", "program": "our DFT code", "energy_above_hull_meV_per_atom": 5, "magnetic_order_without_4f_moments": "none"}, "notes_on_the_results": {"notes": ["Within 1.5 eV of the Fermi level the density of states, per eV and atom and averaged over about 0.1 eV, is highest (0.83) at +1.25 eV. Within 1.5 eV of the Fermi level it is lowest (0.18) at −0.70 eV."]}, "run_times": {"this_property": ["Our DFT code, r²SCAN single point with density of states (10 atoms, 225 k-points, 1,296-point k-mesh for the density of states): 24 s on 16 vCPUs (AMD EPYC)."]}}